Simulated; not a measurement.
{"formula": "SrAl2Si2O8", "space_group": "C2/c", "property": "Seebeck coefficient against doping and temperature", "of": {"carriers": "electrons"}, "method": {"name": "Boltzmann equation at a constant relaxation time, on r²SCAN's bands with spin–orbit coupling", "program": "The DFT code and BoltzTraP2 26.3.1", "known_error": "In our only tests with gaps over 1 eV in r²SCAN, on three oxides and TiCoSb, whose gaps reach 2.2 eV, it fell short of all 14 measured coefficients, typically by a third. Our checks add no k-points between the lines that a note describes, so a value can occasionally be off by several times what they show, above all where many bands cross near an edge, as in a supercell."}, "notes": ["Each mass is that of one parabolic band with as many electrons and the same conductivity or Seebeck coefficient.", "The values without an axis are for grains of all orientations side by side. In so low a symmetry the axes are the conductivity's principal ones, which are found anew at each doping and temperature.", "While one sign of carrier conducts, the coefficient depends on how the relaxation time changes with energy, and not on its length. The second set of values has scattering in proportion to the density of states, which in doped crystals missed measurements by more, nearly always falling short, and sometimes had the wrong sign.", "The highest power factor is sought among the dopings of 10¹⁷ to 10²¹ per cm³ that give the coefficient the carriers' own sign, and leave the Fermi level within 0.5 eV of the gap.", "Doping only moves the Fermi level in the static crystal's bands, which is crude at 10²¹ per cm³. Phonon drag and polarons are left out, and whether the crystal can be so doped or so heated isn't calculated.", "The remaining notes are on the crystal's structure and ground state.", "A real form can lie above another if it is made at high pressure or temperature. DFT can also misrank two forms, as r²SCAN puts rutile above anatase, and hcp Co above bcc.", "The gap in r²SCAN is typically 20 to 30% too narrow, by our tests."], "caution": "Some of these results are doubtful; see the notes after them.", "values": {"net_doping_per_cm3": [1e+18, 1e+19, 1e+20, 1e+21], "seebeck_coefficient_microvolt_per_K": {"300 K": [-396, -206, -65, null], "600 K": [-486, -291, -118, null], "900 K": [-539, -342, -160, null]}, "seebeck_coefficient_with_scattering_by_density_of_states_microvolt_per_K": {"300 K": [-352, -166, -42, null], "600 K": [-440, -246, -84, null], "900 K": [-491, -295, -119, null]}, "seebeck_coefficient_by_axis_microvolt_per_K": {"best conducting": {"300 K": [-396, -206, -65, null], "600 K": [-486, -291, -118, null], "900 K": [-539, -343, -160, null]}, "second": {"300 K": [-396, -206, -65, null], "600 K": [-486, -291, -119, null], "900 K": [-540, -343, -160, null]}, "third": {"300 K": [-396, -206, -64, null], "600 K": [-486, -290, -118, null], "900 K": [-539, -342, -159, null]}}, "conductivity_over_relaxation_time_1e18_per_ohm_m_s": {"300 K": [0.059, 0.59, 5.7, null], "600 K": [0.058, 0.58, 5.6, null], "900 K": [0.057, 0.57, 5.5, null]}, "conductivity_over_relaxation_time_by_axis_1e18_per_ohm_m_s": {"best conducting": {"300 K": [0.061, 0.61, 5.9, null], "600 K": [0.06, 0.6, 5.8, null], "900 K": [0.059, 0.59, 5.7, null]}, "second": {"300 K": [0.058, 0.58, 5.6, null], "600 K": [0.057, 0.57, 5.5, null], "900 K": [0.056, 0.56, 5.5, null]}, "third": {"300 K": [0.058, 0.58, 5.6, null], "600 K": [0.057, 0.57, 5.5, null], "900 K": [0.056, 0.56, 5.4, null]}}, "fermi_level_above_the_conduction_band_bottom_eV": {"300 K": [-0.05, 0.02, 0.16, null], "600 K": [-0.16, -0.04, 0.15, null], "900 K": [-0.29, -0.11, 0.12, null]}, "conductivity_mass_in_electron_masses": {"300 K": [0.48, 0.48, 0.49, null], "600 K": [0.49, 0.49, 0.5, null], "900 K": [0.5, 0.5, 0.51, null]}, "seebeck_mass_in_electron_masses": {"300 K": [0.47, 0.47, 0.47, null], "600 K": [0.47, 0.47, 0.48, null], "900 K": [0.48, 0.48, 0.48, null]}, "highest_power_factor_over_relaxation_time_1e10_W_per_m_K2_s": {"300 K": 2.9, "600 K": 8.0, "900 K": 14}, "doping_at_that_power_factor_per_cm3": {"300 K": 3e+19, "600 K": 8e+19, "900 K": 1e+20}, "seebeck_coefficient_at_that_power_factor_microvolt_per_K": {"300 K": -129, "600 K": -133, "900 K": -134}, "gap_of_these_bands_eV": 5.42}, "structure": {"cell": {"a": 13.088, "b": 13, "c": 8.405, "beta": 99.95}, "sites": [["Sr", "8f", 0.1847, 0.2473, 0.202], ["Al", "8f", 0.0799, 0.3704, 0.5231], ["Al", "8f", 0.1332, 0.0728, 0.8863], ["Si", "8f", 0.0786, 0.1371, 0.5126], ["Si", "8f", 0.1416, 0.4237, 0.8992], ["O", "8f", 0.0461, 0.1319, 0.9948], ["O", "8f", 0.0545, 0.3742, 0.9923], ["O", "8f", 0.1078, 0.25, 0.4473], ["O", "8f", 0.1196, 0.0593, 0.3876], ["O", "8f", 0.1318, 0.4532, 0.3952], ["O", "8f", 0.1386, 0.1242, 0.6969], ["O", "8f", 0.1437, 0.3754, 0.7224], ["O", "8f", 0.2498, 0.3785, 0.0042]], "relaxed_in": "r²SCAN", "starting_structure": "a calculated one from the Materials Project"}, "ground_state": {"method": "r²SCAN", "program": "dft", "energy_above_hull_meV_per_atom": 9, "magnetic_order": "none"}, "notes_on_the_results": {"notes": ["The bands have a gap of 5.42 eV, against a gap of 5.42 eV without spin–orbit coupling.", "Within 0.3 eV of their bottom, the conduction bands have minima at Γ (one valley).", "The sums count the calculated bands' states within 1.2 eV of the band edges, with BoltzTraP2's limit on the Fermi function's argument (fd._FD_XMAX) set to 60. For the second set, our script finds the mean squared velocity at each energy in bins of 0.005 meV, on up to eight randomly shifted k-meshes.", "BoltzTraP2 interpolated the bands from 1,356 k-points that symmetry leaves distinct, and misses further points near the edges by about 1 meV. The crystal's lattice planes lie up to 9.2 Å apart, so each k-point near a band edge was put on a line of 16 across the zone, at right angles to those planes. As a check, the sums were repeated with lines of half as many, with other random shifts. That changes the given tables of Seebeck coefficients and conductivities by 1% or less, with a coefficient's size taken as at least 86 μV/K and at most 500.", "A null Seebeck coefficient at one doping is where the Fermi level would lie over 0.5 eV beyond the gap, which wasn't calculated.", "The remaining notes are on the crystal's structure and ground state.", "The crystal lies 9 meV per atom above another structure of this formula, one from OQMD in space group P2_1/c."]}, "run_times": {"this_property": ["r²SCAN+SOC single point with band energies, 3 runs (52 atoms, 18 k-points): from 56 s (bands at 21 k-points) to 2.2 min (bands at 81 k-points) on 16 vCPUs (AMD EPYC), summing to 4.8 min.", "r²SCAN+SOC single point with band energies, 9 runs (52 atoms, 18 k-points): from 4.8 min (bands at 140 k-points) to 12 min (bands at 139 k-points) on 16 vCPUs (Intel Xeon), summing to 78 min.", "BoltzTraP2, band interpolation and Boltzmann transport, 2 runs (52 atoms, 28 bands): 65 s (660 irreducible k-points) and 70 s (1,356 irreducible k-points) on 4 vCPUs (AMD EPYC).", "BoltzTraP2, band interpolation and search for valleys (52 atoms, 28 bands, 108 irreducible k-points): 3 s on 4 vCPUs (Intel Xeon).", "Together these used 22 vCPU-hours."]}}